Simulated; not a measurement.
{"title": "Cl* + H* → HCl(g), at neighbouring atoms of two dimers in one row (Si–Cl and Si–H) on otherwise H-covered Si(001)-2×1, with one Sn atom in the nearest like top site that isn't bonded to the site", "sort": "recombinative desorption", "process": "epitaxy on Si from the vapour, or its doping, pretreatment or contamination", "equation": "Cl* + H* → HCl(g)", "surface": "H-covered Si(001)-2×1, with one Sn atom in the nearest like top site that isn't bonded to the site: rows of dimers, eight to a cell. Each dangling bond bears H, except at the reacting site. The site is neighbouring atoms of two dimers in one row (Si and Si), of which the first bears Cl and the second H. In the equation, * marks a group on the surface.", "series": [{"series": "recombinative desorption, as a guest atom changes (reaction: Cl* + H* → HCl(g); crystal: Si; face: (001)-2×1; cover of the other sites: H; at neighbouring atoms of two dimers in one row (Si–Cl and Si–H))", "what_changes": "a guest atom", "here": "with one Sn atom in the nearest like top site that isn't bonded to the site"}, {"series": "recombinative desorption, as the reaction changes (crystal: Si; face: (001)-2×1; cover of the other sites: H; site: neighbouring atoms of two dimers in one row; a guest atom: with one Sn atom in the nearest like top site that isn't bonded to the site)", "what_changes": "the reaction", "here": "Cl* + H* → HCl(g), at neighbouring atoms of two dimers in one row (Si–Cl and Si–H)"}, {"series": "recombinative desorption, as the site changes (reaction: Cl* + H* → HCl(g); crystal: Si; face: (001)-2×1; cover of the other sites: H; a guest atom: with one Sn atom in the nearest like top site that isn't bonded to the site)", "what_changes": "the site", "here": "at neighbouring atoms of two dimers in one row (Si–Cl and Si–H)"}, {"series": "recombinative desorption, as the cover of the other sites changes (reaction: Cl* + H* → HCl(g); crystal: Si; face: (001)-2×1; a guest atom: with one Sn atom in the nearest like top site that isn't bonded to the site; at neighbouring atoms of two dimers in one row (Si–Cl and Si–H))", "what_changes": "the cover of the other sites", "here": "H"}], "method": {"slab": "The slab has 7 atomic layers, and was built at the bulk's r²SCAN+rVV10 lattice constants. Its lowest two layers are held, as is the underside's ending of H. The top's reconstruction and cover were chosen, and weren't tested against others. For this record DFT relaxed all but the 64 held atoms of the slab's 160 (SnSi₁₁₁H₄₇Cl), in a periodic cell of 15.37 by 15.37 Å at 90° (2.36 nm²) that is 25 Å high.", "dft": "Plane-wave PAW DFT in our DFT code, with a cutoff of 510 eV (around which the plane waves fade out), the single k-point (0.25, 0.25), Gaussian smearing of 0.02 eV and a dipole correction. Each gas is one molecule in a box, at the same cutoff. Structures were converged on r²SCAN+rVV10's own forces, to 0.03 eV/Å unless a doubt says otherwise, by our optimiser, in which a learned potential only chooses the next point. Each energy is then a single point with a search for lower electronic states, magnetic ones included. The values in HSE06-D3(BJ), rev-vdW-DF2, RPBE and ωB97M-V are such single points on r²SCAN+rVV10's structures, and not those methods' own minima or saddles. RPBE has no dispersion term, so can put a state that dispersion binds, as it does a large adsorbed molecule, far too high.", "search": "Paths were searched with the potential PET-MAD (PET-MAD-S 1.6, learned from r²SCAN without spin), with D3(BJ) added. From 1 choice of reacting atoms it relaxed 240 poses with the bonds half made, tried to climb from 1 of them to saddles, and drove the bonds from 30 other starts, and found 25 paths, repeats included. One of the lowest paths was then tried in DFT. A path, or another reaction altogether, may exist.", "zero_point_terms": "They are harmonic, from the vibrations of 11 atoms at and around the reacting bonds, with all the others held. Each is for r²SCAN+rVV10's own states, and needn't suit a method whose value is between others."}, "known_errors": ["This sort of step missed our check against measurements. Against 6 measured barriers to the desorption of H₂ from Si, Ge and diamond, and of HCl and HBr from Ge, with zero-point terms added and the lowest of our mechanisms for each, r²SCAN+rVV10 was off by 0.33 eV on average (15% of their mean size), and too high in 4. On the same structures the error was 0.34 eV (15%) in HSE06-D3(BJ), 0.43 eV (19%) in rev-vdW-DF2, 0.49 eV (21%) in RPBE. Of 8 differences over 0.3 eV between those cases, r²SCAN+rVV10 had the right sign in 8, and was off by 0.63 eV (39%) on average. Most of the references rest on desorption peaks with an assumed prefactor, and are uncertain by about 15%. The largest misses, on diamond, are each for one mechanism. ", "In 94 random steps of this kind, a second search with two to four times the tries found a path more than 0.1 eV lower, or one with no barrier, in 6, where barriers averaged 1.0 eV. Six slower ones hadn't ended, and neither search can find a mechanism that wasn't among its routes.", "On our structures, mostly of non-metals, VASP's single points repeated 133 of r²SCAN+rVV10's barriers to 0.008 eV on average (1% of their mean size), and 159 reaction energies to 0.012 eV (1%). A finer k-mesh moved such values by under 0.01 eV on average (under 1%), and by 0.17 eV at most.", "Energies are electronic ones, extrapolated to no smearing, with no zero-point, thermal or entropy terms and no spin–orbit coupling. They hold for this slab and coverage, and the slab's size wasn't varied for this case."], "reacting_bonds": {"where_the_product's_search_began": "the two groups join and leave", "bonds_to_form": ["Cl160–H159"], "bonds_to_break": ["Si15–H159"], "bonds_free_to_break_or_stay": ["Si11–Cl160"]}, "outcome": "No path for this step was found, so the barrier is unknown. One search ended thus: “The path has a hump, at which no saddle was found.” The product is the lowest that a separate search with the potential found, relaxed by DFT.", "values": [{"quantity": "barrier", "definition": "No path was found.", "eV": null}, {"quantity": "reaction energy", "definition": "The energy of the products apart less that of the surface before the step. It's negative where the step releases energy. The surface after is the lowest of 3 relaxed forms.", "eV": {"r²SCAN+rVV10": 3.18, "HSE06-D3(BJ)": 3.17, "rev-vdW-DF2": 3.11, "RPBE": 2.75, "ωB97M-V": 3.54}, "agreement": "The slab's 4 methods with dispersion agree on the sign, and span 0.43 eV, or 14% of r²SCAN+rVV10's value. RPBE, without dispersion, has the same sign as r²SCAN+rVV10.", "zero_point_term_to_add_eV": {"r²SCAN+rVV10": -0.08}}], "states": {"about": "All of these are r²SCAN+rVV10's, unless a key names another method. An atom's number is its place in the cell, and a bonded neighbour is any atom within about 1.3 times the sum of the covalent radii, which at a saddle can be a mere contact. Energies count from the surface before the step, with any arriving gas far away. Stiff vibrations are the harmonic ones above 1300 cm⁻¹, of the atoms around the reacting bonds alone. Bader's charges are left out where their basins were doubtful, and on a slab with covalent bonds between like atoms, where their signs can mislead. Löwdin's are on another scale, and are too positive by the electrons that their orbitals miss, as their mean shows. Atoms' moments are Hirshfeld's. A slab's gap and edges are those of the whole thin slab at its k-points, surface states and underside included, so they aren't the material's own. Those points omit Γ, so they can overstate even the slab's gap, and serve only to compare states. Where a molecule has no bound empty level, its LUMO is a state of its box. The dipole is the whole cell's, and is positive where its positive end is on top.", "in_order": [{"state": "the surface before the step", "is": "a minimum", "energy_eV": 0.0, "lengths_Å": {"Cl160–H159": 3.83, "Si15–H159": 1.49, "Si11–Cl160": 2.09}, "stiff_vibrations_per_cm": [2158, 2162, 2168], "bonded_neighbours_Å": {"Si11": "Cl160 2.09, Si27 2.33, Si23 2.33, Si12 2.41", "Si15": "H159 1.49, Si27 2.34, Si31 2.34, Si16 2.41", "H159": "Si15 1.49", "Cl160": "Si11 2.09"}, "loewdin_charges_e": {"Si11": 0.37, "Si15": 0.15, "H159": -0.04, "Cl160": -0.25, "mean of all atoms": 0.04}, "gap_eV": {"r²SCAN+rVV10": 1.98, "HSE06-D3(BJ)": 2.44}, "band_edges_from_the_vacuum_eV": {"r²SCAN+rVV10": {"highest_filled": -5.46, "lowest_empty": -3.48}, "HSE06-D3(BJ)": {"highest_filled": -5.72, "lowest_empty": -3.28}}, "dipole_e_Å": 0.08}, {"state": "the surface after the step", "is": "a minimum", "stiff_vibrations_per_cm": [2157, 2160], "bonded_neighbours_Å": {"Si11": "Si23 2.32, Si27 2.32, Si12 2.40", "Si15": "Si27 2.32, Si31 2.32, Si16 2.40"}, "loewdin_charges_e": {"Si11": 0.03, "Si15": 0.03, "mean of all atoms": 0.04}, "moments_muB": {"cell": 0.0, "Si15": 0.57, "Si11": -0.56}, "gap_eV": {"r²SCAN+rVV10": 1.24, "HSE06-D3(BJ)": 1.55}, "band_edges_from_the_vacuum_eV": {"r²SCAN+rVV10": {"highest_filled": -5.12, "lowest_empty": -3.88}, "HSE06-D3(BJ)": {"highest_filled": -5.29, "lowest_empty": -3.74}}, "dipole_e_Å": 0.19}, {"state": "the leaving gas", "is": "a molecule of HCl", "lengths_Å": {"Cl160–H159": 1.28}, "stiff_vibrations_per_cm": [2975], "bonded_neighbours_Å": {"H159": "Cl160 1.28", "Cl160": "H159 1.28"}, "loewdin_charges_e": {"H159": 0.28, "Cl160": -0.19, "mean of all atoms": 0.05}, "homo_lumo_gap_eV": {"r²SCAN+rVV10": 7.77, "HSE06-D3(BJ)": 8.29}}]}, "structures": {"about": "Positions in Å of the reacting groups and the atoms that hold them, with the vacuum along +z. The slab is periodic in its plane, so two bonded atoms may be printed a cell apart. The minima and saddles are r²SCAN+rVV10's.", "the surface before the step": "Si11 8.41 7.74 14.95; Si12 10.82 7.70 14.99; Si15 8.41 11.53 14.99; Si16 10.82 11.53 14.99; Si23 7.76 5.84 13.75; Si27 7.79 9.65 13.75; Si31 7.80 13.43 13.76; H159 7.86 11.53 16.38; Cl160 7.64 7.73 16.88", "the surface after the step": "Si11 8.42 7.73 14.93; Si12 10.82 7.69 14.99; Si15 8.43 11.54 14.93; Si16 10.83 11.54 14.98; Si23 7.76 5.85 13.75; Si27 7.77 9.64 13.78; Si31 7.79 13.44 13.75"}, "run_times": ["relaxations with the learned potential PET-MAD and D3(BJ) (160 atoms): 30 s on 8 vCPUs (AMD EPYC).", "search for the step's paths with the learned potential PET-MAD and D3(BJ), 2 runs (160 atoms): 3,926 to 5,743 s each on 16 vCPUs (AMD EPYC).", "r²SCAN+rVV10 relaxation in our DFT code, with the learned potential PET-MAD choosing the steps, 5 runs (158 to 160 atoms): 46 to 263 s each on 16 vCPUs (AMD EPYC).", "r²SCAN+rVV10 single point in our DFT code, with a search for lower electronic states, 6 runs (158 to 160 atoms): 107 to 353 s each on 16 vCPUs (AMD EPYC).", "r²SCAN+rVV10 search for saddles and their ends in our DFT code, with the learned potential PET-MAD choosing the steps, 2 runs (160 atoms): 4,188 to 4,942 s each on 16 vCPUs (AMD EPYC).", "search for the lowest product with the learned potential PET-MAD and D3(BJ) (160 atoms): 80 s on 16 vCPUs (Intel Xeon).", "r²SCAN+rVV10 relaxation of a molecule in our DFT code, with the learned potential PET-MAD choosing the steps (2 atoms): 15 s on 8 vCPUs (AMD EPYC).", "r²SCAN+rVV10 single point of a molecule in our DFT code, with a search for lower electronic states (2 atoms): 10 s on 8 vCPUs (AMD EPYC).", "rev-vdW-DF2 single point of a molecule in our DFT code, with a search for lower electronic states (2 atoms): 10 s on 8 vCPUs (AMD EPYC).", "RPBE single point of a molecule in our DFT code, with a search for lower electronic states (2 atoms): 7 s on 8 vCPUs (AMD EPYC).", "HSE06-D3(BJ) single point of a molecule in our DFT code, with a search for lower electronic states (2 atoms): 11 s on 8 vCPUs (AMD EPYC).", "ωB97M-V single point of a molecule in our DFT code, with a search for lower electronic states (2 atoms): 24 s on 8 vCPUs (AMD EPYC).", "rev-vdW-DF2 single point in our DFT code, with a search for lower electronic states, 2 runs (158 to 160 atoms): 64 to 152 s each on 16 vCPUs (AMD EPYC).", "RPBE single point in our DFT code, with a search for lower electronic states, 2 runs (158 to 160 atoms): 41 to 81 s each on 16 vCPUs (AMD EPYC).", "HSE06-D3(BJ) single point in our DFT code, with a search for lower electronic states, 2 runs (158 to 160 atoms): 23 to 24 s each on one H200.", "ωB97M-V single point in our DFT code, with a search for lower electronic states, 2 runs (158 to 160 atoms): 62 to 80 s each on one H200.", "r²SCAN+rVV10 force constants by finite differences in our DFT code, 2 runs (158 to 160 atoms): 686 to 2,039 s each on 16 vCPUs (AMD EPYC).", "r²SCAN+rVV10 force constants by finite differences in our DFT code (2 atoms): 20 s on 8 vCPUs (AMD EPYC)."]}